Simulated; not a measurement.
{"property": "XPS core-level shifts at a defect", "host": "bixbyite Sc₂O₃", "formula": "Sc2O3", "space_group": "Ia-3", "defect": "Al on a site of Sc next to Zr on a site of Sc", "symbol": "Al_Sc–Zr_Sc(-1)", "charge": -1, "series": ["Core-level shifts of Al in bixbyite Sc₂O₃", "Core-level shifts of Zr in bixbyite Sc₂O₃", "Core-level shifts of the host's atoms around a guest on a site of Sc next to Zr on a site of Sc in bixbyite Sc₂O₃"], "method": "Every value is calculated by DFT, and not measured, in the plane-wave PAW program VASP 6.6.1. The cell has 160 sites, on a lattice from r²SCAN in our DFT code, with one mean-value k-point, a cutoff of 410 eV and the PAW files Al_GW, O, Sc_sv and Zr_sv. The start is the lowest state of this charge in an earlier search of many sites, shapes and spins, in r²SCAN and HSE06. Its relaxation is in the meta-GGA r²SCAN, as a closed shell. That state's bonds, charges and core levels are used to choose at most three atoms, within 5.5 Å of the defect. On that structure, r²SCAN, the screened hybrid HSE06 and the GGA PBEsol give each one's binding energy as the difference of two total energies (ΔSCF), without and with a whole core hole. Its electron leaves the cell, the valence electrons relax, and the atoms and the other core electrons are held. The hole has no spin, and there is no spin–orbit coupling. Such an energy holds a constant of the PAW file, so only its shift is given, from a reference in the same supercell. Our own code aligns each cell with the perfect one by its far atoms' core levels, and takes out the potential of a charged defect's images, as Kumagai and Oba's point charges (Phys. Rev. B 89, 195205) in the crystal's calculated static permittivity. Bader charges are from critic2, with the smooth valence density summed in the whole density's basins, so they can differ from all-electron ones. The warm-ups start from neutral atoms' density, which in a charged cell draws a harmless warning from VASP's mixer (BRMIX).", "definitions": "A positive shift is to a higher binding energy. It's that between two peaks of one sample, with one Fermi level, in the limit of few defects. A defect that moves the Fermi level also moves all the peaks together, which isn't counted. A charged defect's own potential is counted, with no screening by free carriers or by a nearby defect of the other sign. The initial-state part is from the Kohn–Sham core level in the ground state, and the screening part is the rest, which is negative where the electrons screen the hole better than at the reference. The final state is the one that an SCF with a closed shell reached, and there are no satellites, widths or intensities. Few atoms lie beside a dilute defect, so a shift doesn't show that its peak could be seen. A small v is a vacancy.", "lab_check": "This method missed its lab check, whose mark was a mean miss of 25%. On 36 shifts of a host's atom with one or two known bonds changed, r²SCAN's mean miss was 0.63 eV, or 56% of the measured shifts' mean size (59% in HSE06 and 52% in PBEsol). Of the 34 that were measured at 0.3 eV or more, it gave 33 the right sign and 1 almost no shift, but it gave the smaller shift of Si–H in silicon the wrong sign. All are lines of O, C, Si, Ge or As, so no metal's line was checked, and none was measured at a lone defect in a bulk crystal. They are of the same bond at a surface, at an interface or in a film, where its strain, screening and charge differ. Our shift was too large in 13 of the 14 where our defect was charged (mostly O–H), and too small in 15 of the 22 where it was neutral. On 6 shifts between two forms of a guest, mostly in heavily doped or implanted samples, r²SCAN's mean miss was 2.55 eV (89%), with every sign right. Most of that miss is from two shifts in SiO₂ between forms of opposite charge, which it made about 2.5 times too large.", "known_error": "In our tests in r²SCAN, a cell about twice as large moved 35 shifts at 16 charged defects by a mean 0.02 eV (1.5% of their mean size) and at most 0.08, and 12 shifts at 6 neutral ones by a mean 0.04 eV (6%) and at most 0.15, at a deep defect in silicon. A cutoff of 600 eV with harder PAW files for the light elements moved 20 shifts by a mean 0.01 eV (0.7%). Like atoms' core levels in the perfect cells differ by up to 0.04 eV, and mostly by under 0.01, so a shift of under 0.1 eV means little. Searching 61 defects again, with three times the random moves, found a lower state at 7 of their 183 stable charges (4%).", "notes": ["In our tests on a few gas molecules, the frozen core of this PAW file for Al put two Al 2p shifts a mean 0.15 eV (12%) off all-electron ΔSCF's in PySCF."], "lines": [{"line": "Al 2p", "atom": "Al1", "which": "the defect's own Al", "neighbours_in_r²SCAN": "6 O at 1.89 to 1.99 Å", "Bader_charge_in_r²SCAN_e": 2.52, "against": "the line of Al_Sc(0) in the same crystal", "shift_eV": {"r²SCAN": -0.36, "HSE06": -0.37, "PBEsol": -0.36}, "agreement_between_methods": "The three methods agree on the sign. They span 0.01 eV, or 3% of their mean size.", "parts_in_r²SCAN_eV": {"initial_state": -0.28, "screening": -0.08}, "alignment_and_images_included_in_r²SCAN_eV": -0.11, "reference_sites_in_r²SCAN": [{"neighbours": "6 O at 1.97 Å", "Bader_charge_e": 2.52}]}, {"line": "Zr 3d", "atom": "Zr2", "which": "the defect's own Zr", "neighbours_in_r²SCAN": "6 O at 2.06 to 2.35 Å", "Bader_charge_in_r²SCAN_e": 1.98, "against": "the line of Zr_Sc(+1) in the same crystal", "shift_eV": {"r²SCAN": -1.97, "HSE06": -2.28, "PBEsol": -1.7}, "agreement_between_methods": "The three methods agree on the sign. They span 0.58 eV, or 29% of their mean size.", "parts_in_r²SCAN_eV": {"initial_state": -1.22, "screening": -0.75}, "alignment_and_images_included_in_r²SCAN_eV": -0.4, "reference_sites_in_r²SCAN": [{"neighbours": "6 O at 2.07 to 2.15 Å", "Bader_charge_e": 2.61}]}, {"line": "O 1s", "atom": "O7", "which": "the O whose bonds the defect changes most, or one of several such, which is on or near a site of its own, 2.0 Å from the nearest part of the defect", "neighbours_in_r²SCAN": "1 Al at 1.99 Å, 2 Sc at 2.12 to 2.18 Å and 1 Zr at 2.22 Å", "Bader_charge_in_r²SCAN_e": -1.46, "against": "the line of O in the perfect crystal", "shift_eV": {"r²SCAN": -0.17, "HSE06": -0.2, "PBEsol": -0.14}, "agreement_between_methods": "The three methods agree on the sign. They span 0.06 eV, or 35% of their mean size.", "parts_in_r²SCAN_eV": {"initial_state": -0.2, "screening": 0.03}, "alignment_and_images_included_in_r²SCAN_eV": -0.13, "reference_sites_in_r²SCAN": [{"neighbours": "4 Sc at 2.08 to 2.16 Å", "Bader_charge_e": -1.38}]}], "structure_in_r²SCAN": {"shape": "One Al lies on a 6-fold site of Sc, with 6 O at 1.89 to 1.99 Å. One Zr lies on a 6-fold site of Sc, with 6 O at 2.06 to 2.35 Å. Those two atoms are 3.20 Å apart. The site of Sc that holds Al is of kind 1 of 2, which has 6 O at 2.12 Å in the perfect crystal. The site of Sc that holds Zr is of kind 2 of 2, which has 6 O at 2.08 to 2.16 Å in the perfect crystal.", "largest_force_eV_per_Å": 0.02, "triplet_above_the_closed_shell_at_this_structure_and_k_point_eV": 0.65, "nearest_and_most_shifted_atoms": {"columns": "atom, x, y and z (Å from the defect's middle), Bader charge (e), and initial-state shift (eV; Al 2p, O 1s, Sc 2p and Zr 3d) from its own site in the perfect crystal, or for one of the defect's own atoms from its reference", "rows": ["Al1 1.159 -1.097 -0.094 +2.52 -0.28", "Zr2 -1.159 1.097 0.095 +1.98 -1.22", "O3 0.397 0.116 1.140 -1.46 -0.20", "O4 1.947 -2.349 -1.325 -1.47 -0.24", "O5 2.373 -1.907 1.203 -1.46 -0.31", "O6 2.435 0.174 -0.934 -1.46 -0.32", "O7 -0.103 -0.212 -1.352 -1.46 -0.20", "O8 -0.172 -2.326 0.739 -1.45 -0.32", "O9 -0.306 2.536 -1.115 -1.39 +0.13", "O10 -2.559 2.541 0.719 -1.39 -0.14", "O11 -2.444 -0.107 1.319 -1.40 +0.09", "O12 -2.844 0.356 -1.366 -1.39 -0.24", "Sc13 3.553 -3.117 -0.103 +2.06 -0.17", "Sc14 1.143 -3.486 1.973 +2.06 -0.16", "Sc15 3.194 -1.032 -2.517 +2.06 -0.15", "Sc16 -0.925 -1.101 2.366 +2.06 -0.12", "Sc17 0.987 1.498 2.624 +1.91 -0.77", "Sc18 -1.599 3.695 2.240 +1.93 -0.74", "Sc19 1.045 3.784 -0.001 +1.99 -0.46", "O20 2.412 -0.139 3.446 -1.38 -0.40", "Sc21 -3.848 3.900 -0.096 +2.07 -0.34", "O22 -0.178 3.019 3.572 -1.38 -0.40"]}, "references": {"Al_Sc(0)": "One Al lies on a 6-fold site of Sc, with 6 O at 1.97 Å. The site of Sc that holds Al is of kind 1 of 2, which has 6 O at 2.12 Å in the perfect crystal.", "Zr_Sc(+1)": "One Zr lies on a 6-fold site of Sc, with 6 O at 2.07 to 2.15 Å. The site of Sc that holds Zr is of kind 2 of 2, which has 6 O at 2.08 to 2.16 Å in the perfect crystal."}, "primitive_cell_Å": ["4.9169 4.9169 4.9169", "4.9169 -4.9169 -4.9169", "-4.9169 4.9169 -4.9169"], "supercell_matrix": [[1, 2, 1], [-2, -1, -1], [-1, 0, 1]], "nearest_image_Å": 13.9}, "run_times": ["r²SCAN relaxation in VASP, with core levels and a triplet's single point, 3 runs (160 atoms): 628 to 1,951 s each on 16 vCPUs (AMD EPYC).", "r²SCAN relaxation of the perfect cell in VASP, with core levels (160 atoms): 527 s on 16 vCPUs (AMD EPYC).", "r²SCAN single point in VASP, and its Bader charges in critic2, 4 runs (160 atoms): 238 to 498 s each on 16 vCPUs (AMD EPYC, Intel Xeon).", "r²SCAN single points without a core hole and with each, in VASP, from a semilocal warm-up, 4 runs (160 atoms): 513 to 919 s each on 16 vCPUs (AMD EPYC, Intel Xeon).", "HSE06 single point without a core hole, in VASP, from a semilocal warm-up, 4 runs (160 atoms): 1,832 to 2,988 s each on 16 vCPUs (AMD EPYC, Intel Xeon).", "HSE06 single point with a core hole, in VASP, from a semilocal warm-up, 6 runs (160 atoms): 1,465 to 2,514 s each on 16 vCPUs (AMD EPYC, Intel Xeon).", "PBEsol single points without a core hole and with each, in VASP, from a semilocal warm-up, 4 runs (160 atoms): 377 to 1,124 s each on 16 vCPUs (AMD EPYC, Intel Xeon).", "PBEsol single point without a core hole, in VASP, from a semilocal warm-up (160 atoms): 157 s on 16 vCPUs (AMD EPYC)."]}